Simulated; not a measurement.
{"material": "GaN with Sc on 16.7% of the cation sites, as a (0001) film at +2% biaxial strain", "series": ["GaN with n Sc on cation sites, in a cell of 48 formula units, as a film at +2% strain: the number n changes", "GaN with 8 Sc on cation sites, in a cell of 48 formula units, as a film: the strain changes", "GaN with 8 X on cation sites, in a cell of 48 formula units, as a film at +2% strain: the element X changes"], "method": "Plane-wave PAW DFT in our DFT code, with static nuclei, in a neutral periodic cell of 48 formula units, Ga40Sc8N48. Structures were searched with the learned potential PET-MAD, which also proposed the steps, and relaxed on r²SCAN+rVV10's forces at the k-point (¼, ¼, ¼). Values in r²SCAN, PBEsol and LDA are each relaxed again in that functional, on its own lattice, and HSE06's are single points on the r²SCAN+rVV10 structures. Energies, gaps and charges are taken on four k-points that include Γ, after a search for lower electronic states, which also tries spin in the main method, and in the others if the gap is narrow. A gap is between the last filled and the first empty level there, a defect's included. The smooth cutoff is centred at 570 eV, or 510 eV in HSE06. The film is a bulk cell with no surfaces, whose plane is held at this strain from the same composition's stress-free wurtzite phase (positive is tensile). Its height is free. The cations are in one fixed quasi-random arrangement. Coordinations are Hoppe's effective ones, with their weighted bond lengths. The layered structure is the wurtzite's own cell, relaxed with each column's mean buckling held at zero, so it needn't be a minimum. Two cells' levels are lined up by the mean electrostatic potential at their N atoms. There is no vibrational, surface or interface energy.", "known_errors": ["The checks against measurements give mean differences, for r²SCAN+rVV10 unless another method is named. Our marks were set beforehand. A value's is in brackets, and changes between compositions or stresses have to be within 50% of their size, with 80% going the right way.", "The lattice constant a, against AlScN and GaScN films: 0.8% off on 13 values (mark 1%); the changes are 31% off; 9 of 9 go the right way. This met our marks.", "The ratio c/a, against AlScN, AlBN, GaScN and ZnMgO films: 0.9% off on 20 values (mark 1.5%); the changes are 33% off; 12 of 12 go the right way. This met our marks.", "The HSE06 gap, against AlScN, AlBN, AlYN and ZnMgO films: 12% off on 13 values (mark 10%); the changes are 39% off; 7 of 8 go the right way. This missed our marks.", "The dopant's share past which rock salt is lower than wurtzite, against where it first appears in films: 33% off on 4 values (mark 25%). This missed our marks. It's 49% against 35 to 40% in AlScN, 37% against 58% in ZnMgO, and 19% against 30% in AlCrN.", "Other dopants weren't checked, nor the effects of vacancies or strain.", "VASP's r²SCAN+rVV10 differs by 1% on 7 energies (of 339 meV per formula unit on average).", "In undoped crystals, on 33 energies (of 350 meV per formula unit on average), the differences from the RPA are 3% for r²SCAN+rVV10, 5% for r²SCAN, 9% for PBEsol, 6% for LDA and 4% for HSE06.", "A doped cell's stress-free phases are searched twice, the second time harder. So a lower form may remain.", "Another quasi-random arrangement of the dopants changed 36 energies between phases by 5% on average, and 27 meV per formula unit at most."], "energy_over_the_wurtzite_phase_meV_per_formula_unit": {"layered hexagonal (held flat)": {"r²SCAN+rVV10": 346.0, "r²SCAN": 350.0, "PBEsol": 325.6, "LDA": 337.2, "HSE06": 355.8, "methods_agree_on_the_sign": "yes"}}, "lowest_of_these": {"r²SCAN+rVV10": "wurtzite", "r²SCAN": "wurtzite", "PBEsol": "wurtzite", "LDA": "wurtzite", "HSE06": "wurtzite"}, "changes": {"from": "GaN with Sc on 16.7% of the cation sites, as a (0001) film at 0% biaxial strain", "the layered hexagonal (held flat) phase's energy over the wurtzite phase's, in meV per formula unit": {"r²SCAN+rVV10": -103.0, "r²SCAN": -95.9, "PBEsol": -99.3, "LDA": -106.4, "HSE06": -97.6, "methods_agree_on_the_sign": "yes"}, "the wurtzite phase's gap, in eV": {"r²SCAN+rVV10": -0.31, "r²SCAN": -0.3, "PBEsol": -0.3, "LDA": -0.31, "HSE06": -0.32, "methods_agree_on_the_sign": "yes"}, "the wurtzite phase's last filled and first empty levels, in eV": {"HSE06": [0.17, -0.15]}}, "phases": {"wurtzite": {"search": "PET-MAD relaxed 17 starts, of which 17 kept this phase, and r²SCAN+rVV10 refined 1.", "r²SCAN+rVV10": {"a_A": 3.3, "c_A": 5.117, "c_over_a": 1.551, "mean_u": 0.3874, "least_and_most_buckling_of_a_column_A": [0.42, 0.61], "volume_per_cation_site_A3": 24.12, "by_element": {"Ga": {"coordination": 4.0, "bond_A": 1.969, "bader_charge_e": 1.65}, "Sc": {"coordination": 4.0, "bond_A": 2.09, "bader_charge_e": 1.91}, "N": {"coordination": 3.9, "bond_A": 1.984, "bader_charge_e": -1.69}}, "mean_stress_in_the_plane_GPa": 6.9}, "r²SCAN": {"a_A": 3.307, "c_A": 5.131}, "PBEsol": {"a_A": 3.303, "c_A": 5.123}, "LDA": {"a_A": 3.272, "c_A": 5.075}, "gap_eV": {"r²SCAN+rVV10": 2.4, "r²SCAN": 2.41, "PBEsol": 1.96, "LDA": 2.18, "HSE06": 3.24}}, "layered hexagonal (held flat)": {"r²SCAN+rVV10": {"a_A": 3.3, "c_A": 4.769, "c_over_a": 1.445, "mean_u": 0.5, "least_and_most_buckling_of_a_column_A": [0.0, 0.0], "volume_per_cation_site_A3": 22.49, "by_element": {"Ga": {"coordination": 3.3, "bond_A": 1.899, "bader_charge_e": 1.69}, "Sc": {"coordination": 4.2, "bond_A": 2.074, "bader_charge_e": 1.89}, "N": {"coordination": 3.3, "bond_A": 1.921, "bader_charge_e": -1.73}}, "mean_stress_in_the_plane_GPa": -9.9}, "r²SCAN": {"a_A": 3.307, "c_A": 4.807}, "PBEsol": {"a_A": 3.303, "c_A": 4.775}, "LDA": {"a_A": 3.272, "c_A": 4.723}, "gap_eV": {"r²SCAN+rVV10": 2.16, "r²SCAN": 2.12, "PBEsol": 1.69, "LDA": 1.95, "HSE06": 2.96}, "last_filled_and_first_empty_levels'_shifts_from_the_wurtzite_phase_eV": {"HSE06": [0.58, 0.31]}}}, "r²SCAN+rVV10_structure_of_the_wurtzite_phase": {"cell_A": [[9.899, 0.0, 0.0], [0.0, 11.43, 0.0], [0.0, 0.0, 10.234]], "fractional_positions": {"Ga": "0.0018 0.0005 0.0010; 0.1651 0.2484 0.0001; 0.9994 0.1639 0.2514; 0.1624 0.4116 0.2505; 0.9959 0.0001 0.5016; 0.1616 0.2496 0.5019; 0.9986 0.1670 0.7509; 0.1641 0.4136 0.7512; 0.0048 0.5022 0.9998; 0.1619 0.7532 0.0008; 0.0023 0.6705 0.2519; 0.1604 0.9198 0.2504; 0.9962 0.4988 0.5030; 0.1600 0.7534 0.5015; 0.9980 0.6672 0.7499; 0.1626 0.9200 0.7518; 0.3301 0.9999 0.0037; 0.4994 0.2511 0.0022; 0.3311 0.1705 0.2496; 0.5027 0.4081 0.2539; 0.5035 0.2456 0.5003; 0.3316 0.1625 0.7520; 0.3320 0.4944 0.0078; 0.4981 0.7520 0.9994; 0.5035 0.9218 0.2517; 0.5063 0.7522 0.5026; 0.4987 0.9182 0.7498; 0.8344 0.2498 0.9999; 0.6683 0.1625 0.2522; 0.6718 0.9987 0.5039; 0.8337 0.2500 0.5022; 0.6686 0.1668 0.7498; 0.8371 0.4181 0.7540; 0.6636 0.4988 0.9992; 0.8403 0.7500 0.0007; 0.8363 0.9187 0.2518; 0.6737 0.5005 0.5041; 0.8342 0.7497 0.5020; 0.6728 0.6702 0.7529; 0.8385 0.9152 0.7503", "Sc": "0.3322 0.0008 0.4912; 0.5011 0.4126 0.7428; 0.3301 0.6713 0.2397; 0.3297 0.4976 0.4863; 0.3303 0.6684 0.7479; 0.6678 0.0001 0.9916; 0.8357 0.4144 0.2430; 0.6679 0.6697 0.2436", "N": "0.9991 0.0024 0.1916; 0.1628 0.2477 0.1909; 0.9977 0.1647 0.4432; 0.1508 0.4103 0.4403; 0.9987 0.0030 0.6924; 0.1652 0.2476 0.6938; 0.9993 0.1662 0.9417; 0.1669 0.4143 0.9435; 0.0109 0.5076 0.1893; 0.1563 0.7597 0.1900; 0.9986 0.6646 0.4436; 0.1536 0.9148 0.4402; 0.0010 0.5001 0.6950; 0.1550 0.7573 0.6924; 0.0018 0.6656 0.9404; 0.1660 0.9185 0.9435; 0.3315 0.0026 0.1990; 0.5016 0.2446 0.1936; 0.3314 0.1786 0.4397; 0.5137 0.4108 0.4483; 0.3304 0.9981 0.6947; 0.4994 0.2357 0.6902; 0.3327 0.1661 0.9445; 0.4967 0.4165 0.9468; 0.3336 0.4871 0.2039; 0.5000 0.7634 0.1884; 0.3327 0.6786 0.4478; 0.5123 0.9149 0.4429; 0.3238 0.4954 0.6888; 0.5104 0.7543 0.6941; 0.3303 0.6632 0.9577; 0.4886 0.9139 0.9403; 0.6693 0.9998 0.1948; 0.8337 0.2388 0.1904; 0.6697 0.1637 0.4443; 0.8339 0.4154 0.4467; 0.6703 0.9994 0.6989; 0.8337 0.2518 0.6940; 0.6665 0.1775 0.9398; 0.8358 0.4182 0.9482; 0.6568 0.4947 0.1889; 0.8442 0.7562 0.1908; 0.6690 0.6654 0.4473; 0.8339 0.9154 0.4440; 0.6779 0.5059 0.6960; 0.8358 0.7513 0.6929; 0.6682 0.6681 0.9474; 0.8450 0.9117 0.9400"}}, "run_times": ["one phase's search with PET-MAD, and its r²SCAN+rVV10 relaxations in our DFT code (96 atoms): 117 s on 4 vCPUs (AMD EPYC).", "one phase's search with PET-MAD, and its r²SCAN+rVV10 relaxations in our DFT code (96 atoms): 120 s on 8 vCPUs (AMD EPYC).", "one phase's r²SCAN+rVV10 relaxations in our DFT code as a clamped film, with starts and steps from PET-MAD (96 atoms): 167 s on 8 vCPUs (AMD EPYC).", "one route's r²SCAN+rVV10 relaxations and elastic bands in our DFT code, with starts and steps from PET-MAD (96 atoms): 517 s on 8 vCPUs (AMD EPYC).", "r²SCAN+rVV10 single points in our DFT code, with a search for lower electronic states and Bader charges (96 atoms): 1,038 s on 8 vCPUs (Intel Xeon).", "the phases, bands and saddle relaxed again in r²SCAN, in our DFT code, with steps from PET-MAD (96 atoms): 1,242 s on 8 vCPUs (Intel Xeon).", "r²SCAN single points in our DFT code, with a search for lower electronic states (96 atoms): 771 s on 8 vCPUs (Intel Xeon).", "the phases, bands and saddle relaxed again in PBEsol, in our DFT code, with steps from PET-MAD (96 atoms): 384 s on 8 vCPUs (AMD EPYC).", "PBEsol single points in our DFT code, with a search for lower electronic states (96 atoms): 156 s on 8 vCPUs (Intel Xeon).", "the phases, bands and saddle relaxed again in LDA, in our DFT code, with steps from PET-MAD (96 atoms): 1,002 s on 8 vCPUs (Intel Xeon).", "LDA single points in our DFT code, with a search for lower electronic states (96 atoms): 126 s on 8 vCPUs (Intel Xeon).", "HSE06 single points in our DFT code, with a search for lower electronic states (96 atoms): 1,315 s on 16 vCPUs (AMD EPYC)."]}